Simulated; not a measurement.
{"step": "CH2NH* → CH2* + NH*", "face": "Ru(0001)", "about": "Part of a network of reactions for the thermal atomic layer deposition of Ru on itself. The slab was cut from the crystal at rev-vdW-DF2's lattice (a = 2.711, c = 4.276 Å), and is 6.4 Å thick, with its lowest 50% of atoms held. In rev-vdW-DF2's tests of this slab with Cl, CO and an adatom, a finer k-mesh than the energies' moved an energy of adsorption by up to 0.01 eV (0.5%), a wider cell (where the site was the same) by 0.01 eV (0.6%), and more held layers by 0.07 eV (3.3%), where the percentages are of those energies' mean size.", "method": "Plane-wave PAW DFT in our DFT code. rev-vdW-DF2 made the structures and vibrations, from starts that learned potentials proposed, and r²SCAN+rVV10, optB88-vdW and RPBE are single points on those structures. optB88-vdW is close kin to rev-vdW-DF2, so their agreement shows little, and RPBE has no dispersion, so it binds large fragments too weakly. A star marks what is adsorbed. Each fragment is alone in its cell on a clean face, where a film that grows is crowded and rough. Energies are electronic, with no zero-point energy unless they say so. The slab is Ru64, with its lowest 32 atoms held, in a cell of 1.02 nm² by 22.5 Å, with a dipole correction. Its k-mesh is 2×2 shifted for structures and 3×3 shifted for energies, which are extrapolated from a Gaussian smearing of 0.2 eV. Each energy had a search for lower electronic states. rev-vdW-DF2's also tested for a magnet, and the other methods have spin only where it found one. Wavenumbers are with the slab held still, so by the reduced mass the stretch of a bond to one of its atoms is too low, by up to about half where that atom is much the lighter. Reactants and products are each at their lowest found, and apart, from runs that aren't among those timed here. Free molecules and solids were relaxed in rev-vdW-DF2 too, in cells and meshes of their own, and each method has one cutoff for them and the slab. Atoms count as bonded within 1.22 times the sum of their covalent radii plus 0.1 Å, and hollows of different stacking aren't told apart.", "search": "The learned potential PET-MAD began 18 scans and 40 guesses with the bonds half made, and refined the lowest, which it also tried at 24 other places. DFT tried 3 of the lowest paths, and a lower one may exist. Moves between sites and conformers are taken to be faster than the step. One calculator jumped between all these structures, which is the likely cause of any warning on its trajectory's energy.", "known_errors": ["Against 15 barriers of small molecules on Ru, Rh, Ir and NiAl, derived from measurements (three are those of functionals that match molecular beams, one of them RPBE), the mean absolute error was 0.41 eV (46% of the mean size) in rev-vdW-DF2, 0.50 (55%) in r²SCAN+rVV10, 0.35 (39%) in optB88-vdW and 0.16 (18%) in RPBE. On average rev-vdW-DF2 put the 7 from the gas 0.56 eV (77%) too low, the 5 splittings on the surface 0.29 eV (31%) too low and the 3 recombinations 0.28 eV (22%) too high. In rev-vdW-DF2, 29 differences between them of over 0.2 eV (0.87 on average) were 58% off, and 86% had the right sign. So rev-vdW-DF2 missed our pass mark (0.2 eV and 25%, with differences under 50% off and 85% right in sign). RPBE met it. Trends between faces are barely tested. No measured case had a halogen, a precursor or a large ligand, or was on Mo or a silicide.", "A random 162 steps were searched again on PET-MAD alone, about three times as hard and from another seed. In rev-vdW-DF2 its top was over 0.1 eV lower (about 14% of a typical barrier) in 24, and that much higher in 11. Only 10 of the lower ones were converged saddles that lead to the products, and those were at most 0.5 eV lower.", "As a test of the program alone, VASP made r²SCAN+rVV10 single points on the same structures for 1099 steps of smaller fragments without spin. Its barriers differed from our DFT code's by a mean 0.004 eV (0.6% of their mean size), and by at most 0.03."], "outcome": "The top is a saddle that was converged on DFT's forces, with a negative curvature along its mode. DFT relaxations from its two sides gave the structures before and after it. Those could stop at 0.05 eV/Å, so either may be a shelf and no true minimum.", "top_above_the_reactants_eV": {"rev-vdW-DF2": 1.07, "r²SCAN+rVV10": 1.07, "optB88-vdW": 1.15, "RPBE": 1.18, "range": "0.11 eV, 10% of their mean size (0.08 eV without RPBE)"}, "top_above_the_free_molecule_eV": {"rev-vdW-DF2": -0.88, "r²SCAN+rVV10": -1.07, "optB88-vdW": -0.71, "RPBE": 0.13, "range": "1.20 eV, 172% of their mean size (0.36 eV without RPBE)", "signs": "differ, but only by RPBE's"}, "reaction_energy_eV": {"rev-vdW-DF2": -0.86, "r²SCAN+rVV10": -1.04, "optB88-vdW": -0.77, "RPBE": -0.73, "range": "0.31 eV, 36% of their mean size (0.27 eV without RPBE)", "signs": "agree"}, "rates": {"about": "By transition-state theory, at kT/h over the highest in free energy of the top and the two sides, with no tunnelling, diffusion or count of equivalent paths. Where two fragments meet, a constant is per site, and is to be multiplied by both coverages. The adsorbate's atoms vibrate harmonically on a rigid slab, with imaginary modes and those under 50 cm⁻¹ raised to that, which understates the entropy of what is loosely bound.", "°C": [200, 300, 400], "forward": {"rev-vdW-DF2_zero_point_change_to_the_top_eV": -0.13, "rev-vdW-DF2_prefactor_over_the_top_at_300_°C_per_s": "1.4e+13", "log10_rate_constant_per_s": {"rev-vdW-DF2": [3.0, 4.9, 6.2], "r²SCAN+rVV10": [3.1, 4.9, 6.2], "optB88-vdW": [2.2, 4.2, 5.6], "RPBE": [1.9, 4.0, 5.4], "range": [1.2, 0.9, 0.8], "range_without_RPBE": [0.9, 0.7, 0.6]}}, "backward": {"rev-vdW-DF2_zero_point_change_to_the_top_eV": 0.01, "rev-vdW-DF2_prefactor_over_the_top_at_300_°C_per_s": "1.6e+13", "log10_rate_constant_per_s": {"rev-vdW-DF2": [-7.6, -3.9, -1.3], "r²SCAN+rVV10": [-9.4, -5.4, -2.6], "optB88-vdW": [-7.5, -3.8, -1.3], "RPBE": [-7.3, -3.7, -1.1], "range": [2.1, 1.7, 1.5], "range_without_RPBE": [1.9, 1.6, 1.3]}}, "from_the_gas": {"about": "Of an ideal gas that is trapped at every collision, and then either leaves or takes this step, on 15 sites a nm².", "collisions_per_site_and_s_at_10_Pa": [15000.0, 14000.0, 13000.0], "log10_chance_per_collision": {"rev-vdW-DF2": [0.0, 0.0, 0.0], "r²SCAN+rVV10": [0.0, 0.0, 0.0], "optB88-vdW": [0.0, 0.0, 0.0], "RPBE": [-5.2, -5.0, -4.8], "range": [5.2, 5.0, 4.8], "range_without_RPBE": [0.0, 0.0, 0.0]}}}, "in_rev-vdW-DF2": {"apart": {"CH2NH*": "C to 1 Ru; N to 2 Ru", "CH2*": "C to 3 Ru; H to 1 Ru", "NH*": "N to 3 Ru"}, "along_the_path": {"before": {"eV_against_the_top_on_the_structures_mesh": -0.96, "parting_C1–N4_Å": 1.4, "bonded": "C to 2 Ru; H to 1 Ru; N to 2 Ru"}, "top": {"eV_against_the_top_on_the_structures_mesh": 0.0, "parting_C1–N4_Å": 1.88, "bonded": "C to 2 Ru; N to 3 Ru"}, "after": {"eV_against_the_top_on_the_structures_mesh": -1.81, "parting_C1–N4_Å": 2.9, "bonded": "C to 3 Ru; H to 1 Ru; N to 3 Ru"}}, "at_the_top": {"bonds_to_the_slab_Å": {"C1–Ru(s)": [2.06, 2.22], "N4–Ru(s)": [2.04, 2.05, 2.35]}, "own_bonds_Å": {"C1–H2": 1.14, "C1–H3": 1.1, "N4–H5": 1.02}, "bader_charge_e": -0.71, "bader_charges_e": {"C1": -0.28, "H2": 0.05, "H3": 0.08, "N4": -0.96, "H5": 0.4}, "work_function_eV": {"clean": 5.3, "with_it": 4.68}, "d_band_centre_of_the_bonded_atoms_when_clean_eV": -1.46, "largest_move_of_a_slab_atom_Å": 0.07, "wavenumbers_cm-1": "644i 144 253 358 436 513 562 601 721 830 879 1319 2559 3010 3371", "structure_Å": "C1 0.00 0.00 1.68; H2 -0.98 -0.51 1.96; H3 0.35 0.57 2.55; N4 0.98 -1.60 1.47; H5 1.37 -1.76 2.40; Ru(s) 1.26 -0.16 0.06; Ru(s) -1.49 -0.16 0.04; Ru(s) 2.59 -2.53 0.04; Ru(s) -0.14 -2.56 0.05"}}, "notes": ["No barrier was sought between the gas and its adsorbed state."], "run_times": ["a search for a fragment's poses with the learned potential PET-MAD (69 atoms): 102 s on 16 vCPUs (AMD EPYC).", "a search for a step's saddles with the learned potential PET-MAD (69 atoms): 806 s on 16 vCPUs (AMD EPYC).", "rev-vdW-DF2 search for a saddle and its ends in our DFT code, with the learned potential PET-MAD choosing the steps (69 atoms): 488 s on 16 vCPUs (AMD EPYC).", "rev-vdW-DF2 relaxation of a slab in our DFT code (64 atoms): 29 s on 16 vCPUs (AMD EPYC).", "rev-vdW-DF2 single point on a slab in our DFT code, with a search for lower electronic states, 3 runs (64 to 69 atoms): 16 to 310 s each on 16 vCPUs (AMD EPYC).", "r²SCAN+rVV10 single point on a slab in our DFT code, with a search for lower electronic states, 2 runs (64 to 69 atoms): 119 to 130 s each on 16 vCPUs (AMD EPYC).", "optB88-vdW single point on a slab in our DFT code, with a search for lower electronic states, 2 runs (64 to 69 atoms): 32 to 38 s each on 16 vCPUs (AMD EPYC).", "RPBE single point on a slab in our DFT code, with a search for lower electronic states, 2 runs (64 to 69 atoms): 24 to 32 s each on 16 vCPUs (AMD EPYC).", "rev-vdW-DF2 force constants of an adsorbate by finite differences in our DFT code (69 atoms): 307 s on 16 vCPUs (AMD EPYC)."]}